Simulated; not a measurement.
{"series": "A monolayer of SnS", "what_changes": "the strain along y (with x held)", "about": "These values are gathered from the members' own records, and the series may have further members that aren't given here. A pair of members is compared in the methods that have both. The methods disagree on it if two put it in opposite orders, each by more than any stated margin, and it's otherwise too close to tell if one is within that margin. Signs are counted likewise. A percentage is null where the mean size is within the margin. Agreement between methods doesn't show that they're right.", "quantities": [{"quantity": "the size of the polarisation along x, in pC/m", "methods_and_checks": ["Plane-wave PAW DFT in VASP, for free-standing layers with static nuclei, each in its method's own structure. Any values in HSE06 or the RPA are instead single points on the r²SCAN+rVV10 structures. Each layer's type of structure is assumed, and it may never have been made in that form. The layer has two puckered planes, in a rectangular cell of 4 atoms. Its polar shift is the metals' along x (armchair), against the chalcogens that they face across the layer. The barrier is the top of the path over the polar form, with that form's lattice held. A free lattice could instead turn its polar axis by way of the form with the shift along the diagonal, which lies far lower. Polarisations, energies and gaps weren't checked against measurements. r²SCAN+rVV10's polar displacements are 21% off those measured in bulk crystals."], "members": [{"member": "−2% strain", "r²SCAN+rVV10": 352.0, "r²SCAN": 396.0, "PBEsol": 135.0, "LDA": 124.0, "HSE06": 351.0}, {"member": "0% strain", "r²SCAN+rVV10": 343.0, "r²SCAN": 385.0, "PBEsol": 138.0, "LDA": 113.0, "HSE06": 341.0}, {"member": "+2% strain", "note": "In LDA it's unstable, and is left out. In PBEsol and LDA another form lies lower. In PBEsol its path has a deeper well, and so a climb that is greater than the barrier.", "r²SCAN+rVV10": 334.0, "r²SCAN": 375.0, "PBEsol": 150.0, "HSE06": 332.0}, {"member": "+4% strain", "note": "In PBEsol and LDA it's unstable, and is left out. In PBEsol and LDA another form lies lower. In LDA its energies are single points with 20×20 k-points, which is finer than in most cases.", "r²SCAN+rVV10": 326.0, "r²SCAN": 364.0, "HSE06": 324.0}], "agreement": {"margin": 2.0, "all methods": {"on_each_member's_sign": {"agree": 4, "disagree": 0}, "on_each_pair's_order": {"agree": 3, "disagree": 3}}, "r²SCAN against r²SCAN+rVV10": {"on_each_member's_sign": {"agree": 4, "disagree": 0}, "on_each_pair's_order": {"agree": 6, "disagree": 0}, "mean_difference": 41.2, "mean_absolute_difference_as_percent_of_the_mean_size": 12.2, "mean_absolute_difference_in_changes_between_members_as_percent_of_their_mean_size": 21.8}, "HSE06 against r²SCAN+rVV10": {"on_each_member's_sign": {"agree": 4, "disagree": 0}, "on_each_pair's_order": {"agree": 6, "disagree": 0}, "mean_difference": -1.75, "mean_absolute_difference_as_percent_of_the_mean_size": 0.5, "mean_absolute_difference_in_changes_between_members_as_percent_of_their_mean_size": 3.4}, "PBEsol against r²SCAN+rVV10": {"on_each_member's_sign": {"agree": 3, "disagree": 0}, "on_each_pair's_order": {"agree": 0, "disagree": 3}, "mean_difference": -202.0, "mean_absolute_difference_as_percent_of_the_mean_size": 58.9, "mean_absolute_difference_in_changes_between_members_as_percent_of_their_mean_size": 183.3}, "LDA against r²SCAN+rVV10": {"on_each_member's_sign": {"agree": 2, "disagree": 0}, "on_each_pair's_order": {"agree": 1, "disagree": 0}, "mean_difference": -229.0, "mean_absolute_difference_as_percent_of_the_mean_size": 65.9, "mean_absolute_difference_in_changes_between_members_as_percent_of_their_mean_size": 22.2}}}, {"quantity": "the barrier to uniform reversal with the lattice held, in meV per cell", "methods_and_checks": ["Plane-wave PAW DFT in VASP, for free-standing layers with static nuclei, each in its method's own structure. Any values in HSE06 or the RPA are instead single points on the r²SCAN+rVV10 structures. Each layer's type of structure is assumed, and it may never have been made in that form. The layer has two puckered planes, in a rectangular cell of 4 atoms. Its polar shift is the metals' along x (armchair), against the chalcogens that they face across the layer. The barrier is the top of the path over the polar form, with that form's lattice held. A free lattice could instead turn its polar axis by way of the form with the shift along the diagonal, which lies far lower. Polarisations, energies and gaps weren't checked against measurements. r²SCAN+rVV10's polar displacements are 21% off those measured in bulk crystals."], "members": [{"member": "−2% strain", "r²SCAN+rVV10": 95.15, "r²SCAN": 166.76, "PBEsol": 1.79, "LDA": 1.08, "HSE06": 89.71}, {"member": "0% strain", "r²SCAN+rVV10": 95.31, "r²SCAN": 163.43, "PBEsol": 2.04, "LDA": 0.76, "HSE06": 88.84, "RPA@PBEsol": 91.54}, {"member": "+2% strain", "note": "In LDA it's unstable, and is left out. In PBEsol and LDA another form lies lower. In PBEsol its path has a deeper well, and so a climb that is greater than the barrier.", "r²SCAN+rVV10": 93.23, "r²SCAN": 157.89, "PBEsol": 0.16, "HSE06": 85.48}, {"member": "+4% strain", "note": "In PBEsol and LDA it's unstable, and is left out. In PBEsol and LDA another form lies lower. In LDA its energies are single points with 20×20 k-points, which is finer than in most cases.", "r²SCAN+rVV10": 82.75, "r²SCAN": 149.4, "HSE06": 79.01}], "agreement": {"margin": 0.5, "all methods": {"on_each_member's_sign": {"agree": 3, "disagree": 0, "too_close_to_tell": 1}, "on_each_pair's_order": {"agree": 5, "disagree": 0, "too_close_to_tell": 1}}, "r²SCAN against r²SCAN+rVV10": {"on_each_member's_sign": {"agree": 4, "disagree": 0}, "on_each_pair's_order": {"agree": 5, "disagree": 0, "too_close_to_tell": 1}, "mean_difference": 67.8, "mean_absolute_difference_as_percent_of_the_mean_size": 74.0, "mean_absolute_difference_in_changes_between_members_as_percent_of_their_mean_size": 56.4}, "HSE06 against r²SCAN+rVV10": {"on_each_member's_sign": {"agree": 4, "disagree": 0}, "on_each_pair's_order": {"agree": 5, "disagree": 0, "too_close_to_tell": 1}, "mean_difference": -5.85, "mean_absolute_difference_as_percent_of_the_mean_size": 6.4, "mean_absolute_difference_in_changes_between_members_as_percent_of_their_mean_size": 33.0}, "PBEsol against r²SCAN+rVV10": {"on_each_member's_sign": {"agree": 2, "disagree": 0, "too_close_to_tell": 1}, "on_each_pair's_order": {"agree": 2, "disagree": 0, "too_close_to_tell": 1}, "mean_difference": -93.2, "mean_absolute_difference_as_percent_of_the_mean_size": 98.6, "mean_absolute_difference_in_changes_between_members_as_percent_of_their_mean_size": 13.9}, "LDA against r²SCAN+rVV10": {"on_each_member's_sign": {"agree": 2, "disagree": 0}, "on_each_pair's_order": {"agree": 0, "disagree": 0, "too_close_to_tell": 1}, "mean_difference": -94.3, "mean_absolute_difference_as_percent_of_the_mean_size": 99.0, "mean_absolute_difference_in_changes_between_members_as_percent_of_their_mean_size": null}}}, {"quantity": "the energy with no polar shift over the polar form's, on that form's lattice, in meV per cell", "methods_and_checks": ["Plane-wave PAW DFT in VASP, for free-standing layers with static nuclei, each in its method's own structure. Any values in HSE06 or the RPA are instead single points on the r²SCAN+rVV10 structures. Each layer's type of structure is assumed, and it may never have been made in that form. The layer has two puckered planes, in a rectangular cell of 4 atoms. Its polar shift is the metals' along x (armchair), against the chalcogens that they face across the layer. The barrier is the top of the path over the polar form, with that form's lattice held. A free lattice could instead turn its polar axis by way of the form with the shift along the diagonal, which lies far lower. Polarisations, energies and gaps weren't checked against measurements. r²SCAN+rVV10's polar displacements are 21% off those measured in bulk crystals."], "members": [{"member": "−2% strain", "r²SCAN+rVV10": 121.87, "r²SCAN": 228.84, "PBEsol": 1.79, "LDA": 1.08, "HSE06": 115.85}, {"member": "0% strain", "r²SCAN+rVV10": 124.56, "r²SCAN": 232.14, "PBEsol": 2.2, "LDA": 0.85, "HSE06": 116.41}, {"member": "+2% strain", "note": "In LDA it's unstable, and is left out. In PBEsol and LDA another form lies lower. In PBEsol its path has a deeper well, and so a climb that is greater than the barrier.", "r²SCAN+rVV10": 127.96, "r²SCAN": 235.51, "PBEsol": 3.5, "HSE06": 118.09}, {"member": "+4% strain", "note": "In PBEsol and LDA it's unstable, and is left out. In PBEsol and LDA another form lies lower. In LDA its energies are single points with 20×20 k-points, which is finer than in most cases.", "r²SCAN+rVV10": 132.31, "r²SCAN": 239.25, "HSE06": 120.51}], "agreement": {"margin": 0.5, "all methods": {"on_each_member's_sign": {"agree": 4, "disagree": 0}, "on_each_pair's_order": {"agree": 5, "disagree": 0, "too_close_to_tell": 1}}, "r²SCAN against r²SCAN+rVV10": {"on_each_member's_sign": {"agree": 4, "disagree": 0}, "on_each_pair's_order": {"agree": 6, "disagree": 0}, "mean_difference": 107.0, "mean_absolute_difference_as_percent_of_the_mean_size": 84.7, "mean_absolute_difference_in_changes_between_members_as_percent_of_their_mean_size": 7.2}, "HSE06 against r²SCAN+rVV10": {"on_each_member's_sign": {"agree": 4, "disagree": 0}, "on_each_pair's_order": {"agree": 6, "disagree": 0}, "mean_difference": -8.96, "mean_absolute_difference_as_percent_of_the_mean_size": 7.1, "mean_absolute_difference_in_changes_between_members_as_percent_of_their_mean_size": 54.9}, "PBEsol against r²SCAN+rVV10": {"on_each_member's_sign": {"agree": 3, "disagree": 0}, "on_each_pair's_order": {"agree": 2, "disagree": 0, "too_close_to_tell": 1}, "mean_difference": -122.0, "mean_absolute_difference_as_percent_of_the_mean_size": 98.0, "mean_absolute_difference_in_changes_between_members_as_percent_of_their_mean_size": 71.9}, "LDA against r²SCAN+rVV10": {"on_each_member's_sign": {"agree": 2, "disagree": 0}, "on_each_pair's_order": {"agree": 0, "disagree": 0, "too_close_to_tell": 1}, "mean_difference": -122.0, "mean_absolute_difference_as_percent_of_the_mean_size": 99.2, "mean_absolute_difference_in_changes_between_members_as_percent_of_their_mean_size": 108.6}}}, {"quantity": "the polar shift along x, in Å", "methods_and_checks": ["Plane-wave PAW DFT in VASP, for free-standing layers with static nuclei, each in its method's own structure. Any values in HSE06 or the RPA are instead single points on the r²SCAN+rVV10 structures. Each layer's type of structure is assumed, and it may never have been made in that form. The layer has two puckered planes, in a rectangular cell of 4 atoms. Its polar shift is the metals' along x (armchair), against the chalcogens that they face across the layer. The barrier is the top of the path over the polar form, with that form's lattice held. A free lattice could instead turn its polar axis by way of the form with the shift along the diagonal, which lies far lower. Polarisations, energies and gaps weren't checked against measurements. r²SCAN+rVV10's polar displacements are 21% off those measured in bulk crystals."], "members": [{"member": "−2% strain", "r²SCAN+rVV10": 0.418, "r²SCAN": 0.499, "PBEsol": 0.136, "LDA": 0.123}, {"member": "0% strain", "r²SCAN+rVV10": 0.427, "r²SCAN": 0.511, "PBEsol": 0.146, "LDA": 0.115}, {"member": "+2% strain", "note": "In LDA it's unstable, and is left out. In PBEsol and LDA another form lies lower. In PBEsol its path has a deeper well, and so a climb that is greater than the barrier.", "r²SCAN+rVV10": 0.439, "r²SCAN": 0.525, "PBEsol": 0.17}, {"member": "+4% strain", "note": "In PBEsol and LDA it's unstable, and is left out. In PBEsol and LDA another form lies lower. In LDA its energies are single points with 20×20 k-points, which is finer than in most cases.", "r²SCAN+rVV10": 0.453, "r²SCAN": 0.54}], "agreement": {"margin": 0.01, "all methods": {"on_each_member's_sign": {"agree": 4, "disagree": 0}, "on_each_pair's_order": {"agree": 5, "disagree": 0, "too_close_to_tell": 1}}, "r²SCAN against r²SCAN+rVV10": {"on_each_member's_sign": {"agree": 4, "disagree": 0}, "on_each_pair's_order": {"agree": 5, "disagree": 0, "too_close_to_tell": 1}, "mean_difference": 0.0845, "mean_absolute_difference_as_percent_of_the_mean_size": 19.5, "mean_absolute_difference_in_changes_between_members_as_percent_of_their_mean_size": 17.1}, "PBEsol against r²SCAN+rVV10": {"on_each_member's_sign": {"agree": 3, "disagree": 0}, "on_each_pair's_order": {"agree": 2, "disagree": 0, "too_close_to_tell": 1}, "mean_difference": -0.277, "mean_absolute_difference_as_percent_of_the_mean_size": 64.8, "mean_absolute_difference_in_changes_between_members_as_percent_of_their_mean_size": 61.9}, "LDA against r²SCAN+rVV10": {"on_each_member's_sign": {"agree": 2, "disagree": 0}, "on_each_pair's_order": {"agree": 0, "disagree": 0, "too_close_to_tell": 1}, "mean_difference": -0.303, "mean_absolute_difference_as_percent_of_the_mean_size": 71.8, "mean_absolute_difference_in_changes_between_members_as_percent_of_their_mean_size": null}}}, {"quantity": "the gap, in eV", "methods_and_checks": ["Plane-wave PAW DFT in VASP, for free-standing layers with static nuclei, each in its method's own structure. Any values in HSE06 or the RPA are instead single points on the r²SCAN+rVV10 structures. Each layer's type of structure is assumed, and it may never have been made in that form. The layer has two puckered planes, in a rectangular cell of 4 atoms. Its polar shift is the metals' along x (armchair), against the chalcogens that they face across the layer. The barrier is the top of the path over the polar form, with that form's lattice held. A free lattice could instead turn its polar axis by way of the form with the shift along the diagonal, which lies far lower. Polarisations, energies and gaps weren't checked against measurements. r²SCAN+rVV10's polar displacements are 21% off those measured in bulk crystals."], "members": [{"member": "−2% strain", "r²SCAN+rVV10": 1.752, "r²SCAN": 1.805, "PBEsol": 1.155, "PBEsol with spin–orbit coupling": 1.085, "LDA": 1.065, "HSE06": 2.06}, {"member": "0% strain", "r²SCAN+rVV10": 1.862, "r²SCAN": 1.914, "PBEsol": 1.243, "PBEsol with spin–orbit coupling": 1.178, "LDA": 1.174, "HSE06": 2.206}, {"member": "+2% strain", "note": "In LDA it's unstable, and is left out. In PBEsol and LDA another form lies lower. In PBEsol its path has a deeper well, and so a climb that is greater than the barrier.", "r²SCAN+rVV10": 1.977, "r²SCAN": 2.022, "PBEsol": 1.199, "PBEsol with spin–orbit coupling": 1.162, "HSE06": 2.329}, {"member": "+4% strain", "note": "In PBEsol and LDA it's unstable, and is left out. In PBEsol and LDA another form lies lower. In LDA its energies are single points with 20×20 k-points, which is finer than in most cases.", "r²SCAN+rVV10": 1.946, "r²SCAN": 2.07, "HSE06": 2.299}], "agreement": {"margin": 0.02, "all methods": {"on_each_member's_sign": {"agree": 4, "disagree": 0}, "on_each_pair's_order": {"agree": 4, "disagree": 2}}, "r²SCAN against r²SCAN+rVV10": {"on_each_member's_sign": {"agree": 4, "disagree": 0}, "on_each_pair's_order": {"agree": 5, "disagree": 1}, "mean_difference": 0.0685, "mean_absolute_difference_as_percent_of_the_mean_size": 3.6, "mean_absolute_difference_in_changes_between_members_as_percent_of_their_mean_size": 31.4}, "HSE06 against r²SCAN+rVV10": {"on_each_member's_sign": {"agree": 4, "disagree": 0}, "on_each_pair's_order": {"agree": 6, "disagree": 0}, "mean_difference": 0.339, "mean_absolute_difference_as_percent_of_the_mean_size": 18.0, "mean_absolute_difference_in_changes_between_members_as_percent_of_their_mean_size": 18.8}, "PBEsol against r²SCAN+rVV10": {"on_each_member's_sign": {"agree": 3, "disagree": 0}, "on_each_pair's_order": {"agree": 2, "disagree": 1}, "mean_difference": -0.665, "mean_absolute_difference_as_percent_of_the_mean_size": 35.7, "mean_absolute_difference_in_changes_between_members_as_percent_of_their_mean_size": 80.4}, "PBEsol with spin–orbit coupling against r²SCAN+rVV10": {"on_each_member's_sign": {"agree": 3, "disagree": 0}, "on_each_pair's_order": {"agree": 2, "disagree": 0, "too_close_to_tell": 1}, "mean_difference": -0.722, "mean_absolute_difference_as_percent_of_the_mean_size": 38.7, "mean_absolute_difference_in_changes_between_members_as_percent_of_their_mean_size": 65.8}, "LDA against r²SCAN+rVV10": {"on_each_member's_sign": {"agree": 2, "disagree": 0}, "on_each_pair's_order": {"agree": 1, "disagree": 0}, "mean_difference": -0.688, "mean_absolute_difference_as_percent_of_the_mean_size": 38.0, "mean_absolute_difference_in_changes_between_members_as_percent_of_their_mean_size": 0.9}}}]}